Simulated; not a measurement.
{"formula": "(NO2)OsF6", "space_group": "Cmmm", "property": "orbital make-up of the electronic states", "method": {"name": "r²SCAN+rVV10, with Löwdin's projections of the states", "program": "our DFT code", "known_error": "In our tests on 61 crystals, our DFT code and VASP agreed within 0.05 eV on a centre and 1 point on a share nine times in ten, but another choice of orbitals often changes a share by 10 to 60% of itself, and typically moves a centre by 0.1 eV, or by 0.3 for an early metal's d and 0.7 for a metal's p."}, "notes": ["Our DFT code projects the states on free atoms' orbitals, made orthogonal by Löwdin's method, and our own script averages over energy, so counts and shares are approximate.", "A shell's centre is the mean energy of the middle 80% of its filled states, over all its element's atoms, and its marks are the means around their 10% and 90% points. Its count includes its share of the bonds, so a formally empty shell has one too.", "Energies are from the valence-band top, and states are counted down to −12 eV. A shell may have gaps between its marks, so its centre is a mean and needn't be a level. Weight in a distant band can pull a mark far out, and the centre too.", "The shares of the highest filled and the lowest empty state are means over any states that are degenerate with them. Those within 0.3 eV can differ, since a flatter band nearby can outweigh that state.", "The rest of the states lies in shells that aren't named, such as most elements' outer s, or in no orbital, as between the atoms. Most metals' empty p shells aren't projected on, so their neighbours' counts and shares take in part of that weight.", "These states are calculated without spin–orbit coupling, which would split Os 5d.", "The remaining notes are on the crystal's structure and ground state.", "Without a U, the gap in r²SCAN+rVV10 of a compound with moments on an open d shell can be several times too narrow.", "With spin–orbit coupling a gap in r²SCAN+rVV10 is usually too narrow, so it needn't be nearer the real one than the gap without.", "The magnetic orders were compared without spin–orbit coupling, which is strong on Os, and can change which is lowest.", "r²SCAN+rVV10 can choose the wrong magnetic order, or give one to a crystal that really has none."], "caution": "Some of these results are doubtful; see the notes after them.", "structure": {"cell": {"a": 6.82, "b": 6.712, "c": 5.515}, "sites": [["Os", "2a", 0, 0, 0], ["N", "2c", 0.5, 0, 0.5], ["O", "4j", 0, 0.3339, 0.5], ["F", "4i", 0, 0.2803, 0], ["F", "8o", 0.192, 0, 0.247]], "relaxed_in": "r²SCAN+rVV10", "starting_structure": "a calculated one, made by putting other elements into a structure from the Materials Project or the Crystallography Open Database and relaxing it with the learned potential PET-OMat"}, "values": {"filled_shells": {"Os 5d": {"electrons_per_atom": 4.9, "centre_eV": -4.32, "lower_mark_eV": -6.8, "upper_mark_eV": 0.0}, "N 2p": {"electrons_per_atom": 2.2, "centre_eV": -11.81, "lower_mark_eV": -11.9, "upper_mark_eV": -11.6}, "O 2p": {"electrons_per_atom": 3.5, "centre_eV": -8.28, "lower_mark_eV": -11.8, "upper_mark_eV": -5.9}, "F 2p": {"electrons_per_atom": 5.5, "centre_eV": -3.93, "lower_mark_eV": -6.4, "upper_mark_eV": -2.4}}, "shares_within_0.3_eV_of_the_valence_band_top_percent": {"Os 5d": 53, "F 2p": 45, "the rest": 2}, "shares_within_0.3_eV_of_the_conduction_band_bottom_percent": {"O 2p": 53, "N 2p": 43, "Os 5d": 2, "F 2p": 1, "the rest": 1}, "shares_of_the_highest_filled_state_percent": {"Os 5d": 53, "F 2p": 45, "the rest": 2}, "shares_of_the_lowest_empty_state_percent": {"O 2p": 55, "N 2p": 43, "the rest": 2}}, "ground_state": {"method": "r²SCAN+rVV10", "program": "our DFT code", "energy_above_hull_meV_per_atom": 0, "magnetic_order": "antiferromagnetic"}, "notes_on_the_results": {"notes": ["What a shell has below the lowest energy that is counted, as in the 2s bands of N, O and F, is left out, so its count can be short. That limit may run through a band here, so the marks and centres of N 2p and O 2p may depend on it."]}, "run_times": {"this_property": ["Our DFT code, r²SCAN+rVV10 single point with density of states (20 atoms, 5×5×5 k-mesh, 10×10×10 k-mesh for the density of states, spin-polarised): 62 s on 16 vCPUs (Intel Xeon)."]}}